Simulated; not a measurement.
{"formula": "Mg14FeCrO16", "space_group": "Pmmm", "property": "lattice thermal conductivity", "of": {"temperature_K": 300}, "method": {"name": "harmonic phonons by finite displacements in r²SCAN+U", "program": "Our DFT code for the forces and phonopy 4.13 for the interpolation, with our own scripts for the force constants and sums", "known_error": "In our tests of r²SCAN, 11 of 136 crystals with a measured structure had an imaginary mode, and in 7 crystals whose lowest mode was at 20i to 73i cm⁻¹, VASP's lay within 9 cm⁻¹ of it."}, "notes": ["Its magnetic state has less symmetry than its space group, as has any distortion that comes with it, which can split modes, and where it makes two kinds of one named point, the softer is listed.", "Wavevectors q are in the reciprocal axes of the conventional cell.", "The remaining notes are on the crystal's structure and ground state.", "In our tests on oxides, the gap in r²SCAN with a U missed measured ones by 0.5 eV on average, and was about as often too wide as too narrow.", "r²SCAN+U can choose the wrong magnetic order, or give one to a crystal that really has none.", "With a U, an order of the d orbitals can distort a crystal far more than it really does."], "caution": "Some of these results are doubtful; see the notes after them.", "values": {"conductivity_W_per_m_K": null}, "structure": {"cell": {"a": 4.223, "b": 8.365, "c": 8.571}, "sites": [["Mg", "1a", 0, 0, 0], ["Mg", "1g", 0, 0.5, 0.5], ["Mg", "2o", 0.5, 0.2493, 0], ["Mg", "2p", 0.5, 0.2499, 0.5], ["Mg", "2s", 0.5, 0, 0.2505], ["Mg", "2t", 0.5, 0.5, 0.254], ["Mg", "4u", 0, 0.2507, 0.2508], ["Fe", "1c", 0, 0, 0.5], ["Cr", "1e", 0, 0.5, 0], ["O", "1b", 0.5, 0, 0], ["O", "1d", 0.5, 0, 0.5], ["O", "1f", 0.5, 0.5, 0], ["O", "1h", 0.5, 0.5, 0.5], ["O", "2m", 0, 0.2526, 0], ["O", "2n", 0, 0.2481, 0.5], ["O", "2q", 0, 0, 0.241], ["O", "2r", 0, 0.5, 0.2651], ["O", "4v", 0.5, 0.2501, 0.2498]], "relaxed_in": "r²SCAN+U (U = 2.5 eV on Fe and 1 eV on Cr)", "starting_structure": "a calculated one from the Materials Project"}, "ground_state": {"method": "r²SCAN+U", "program": "our DFT code", "energy_above_hull_meV_per_atom": 59, "magnetic_order": "antiferromagnetic"}, "notes_on_the_results": {"notes": ["No conductivity was calculated, since the Boltzmann equation needs every phonon to be real.", "There are imaginary modes at 4 of the 8 wavevectors that were calculated. The lowest calculated mode is 183i cm⁻¹ at q = (1/2, 0, 1/2). It has 89% of its kinetic energy on O and 11% on Mg. O moves furthest. So the crystal would distort at 0 K, unless zero-point motion prevents it. Heat can make such a structure stable, which harmonic phonons can't show.", "Its d or f orbitals are ordered, and how its modes split depends on which of their states the search found.", "The remaining notes are on the crystal's structure and ground state.", "The crystal's relaxation began in space group P4/mmm with 32 atoms in the primitive cell, and didn't keep that symmetry.", "The lowest calculated mixture of competing phases rests on the fitted energy of Fe, with which that metal's compounds are usually off by 0.1 eV for each of its atoms, and seldom by over 0.3. Alloys and other metal-rich compounds of Fe are left out in r²SCAN+U, and one of them might lower the mixture."]}, "run_times": {"this_property": ["Our DFT code, r²SCAN+U single point, 262 runs (spin-polarised): from 95 s (64 atoms, 48 k-points) to 19 min (128 atoms, 24 k-points) on 16 vCPUs, summing to 32 h.", "Our DFT code, PBEsol+U single point, 2 runs (64 atoms, 3×3×3 k-mesh, spin-polarised): 23 to 28 s each on 16 vCPUs (Intel Xeon).", "Our DFT code, PBEsol+U search for the lowest filling of the orbitals (64 atoms, 4 k-points, spin-polarised, light settings): 4.1 min on 16 vCPUs (Intel Xeon).", "Our DFT code, PBEsol+U relaxation, 2 runs (64 atoms, spin-polarised): 67 s (3×3×3 k-mesh, 7 steps) and 1.8 min (72 k-points, 2 steps) on 16 vCPUs (Intel Xeon).", "Our DFT code, PBEsol+U single point with band energies, 2 runs (64 atoms, 72 k-points, spin-polarised): 52 s (bands at 20 k-points) and 77 s (bands at 54 k-points) on 16 vCPUs (Intel Xeon).", "Our DFT code, PBEsol+U DFPT permittivity and Born charges with their ground state (64 atoms, 36 k-points, further k-points of its own for the field's response, spin-polarised): 7.4 min on 16 vCPUs (Intel Xeon).", "phonopy, phonon spectrum and thermal properties from given force constants (32 atoms): 33 s on 4 vCPUs (Intel Xeon).", "phonopy, phonon density of states from given force constants (32 atoms): 9 s on 4 vCPUs (Intel Xeon).", "Together these used 515 vCPU-hours."]}}